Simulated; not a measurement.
{"formula": "CeHf7O16", "space_group": "P-1", "property": "effective masses", "method": {"name": "r²SCAN without spin–orbit coupling or phonons, as the bare bands' conductivity masses, averaged over each edge's carriers at 300 K", "program": "The DFT code and BoltzTraP2 26.3.1"}, "notes": ["A carrier's mass is the harmonic mean over directions.", "The distance to the next band is the least at one k-point, among the states within 0.1 eV of the edge.", "A density-of-states mass gives the effective density of states at 300 K, and can lie under the conductivity mass where a band isn't parabolic.", "Values are capped at 50 mₑ. A heavier mass is only rough, and the interpolation's noise can make it far too light.", "The calculated cell is nearly 4 copies of a smaller one. That folds the bands, so the next band can be the same one, brought from another wavevector.", "The remaining notes are on the crystal's structure and ground state.", "The gap in r²SCAN is typically 20 to 30% too narrow, by our tests."], "caution": "Some of these results are doubtful; see the notes after them.", "structure": {"cell": {"a": 8.584, "b": 8.612, "c": 9.554, "alpha": 110.58, "beta": 107.66, "gamma": 105.43}, "sites": [["Ce", "2i", 0.1283, 0.1184, 0.2786], ["Hf", "2i", 0.1264, 0.6138, 0.7828], ["Hf", "2i", 0.1665, 0.9082, 0.5343], ["Hf", "2i", 0.1692, 0.4147, 0.0368], ["Hf", "2i", 0.3324, 0.5979, 0.4696], ["Hf", "2i", 0.3392, 0.0962, 0.9654], ["Hf", "2i", 0.3753, 0.3843, 0.7178], ["Hf", "2i", 0.3787, 0.8784, 0.215], ["O", "2i", 0.086, 0.6326, 0.3987], ["O", "2i", 0.0994, 0.1407, 0.9066], ["O", "2i", 0.1112, 0.6467, 0.0144], ["O", "2i", 0.1116, 0.1478, 0.5237], ["O", "2i", 0.1328, 0.3654, 0.2395], ["O", "2i", 0.1457, 0.8486, 0.7405], ["O", "2i", 0.2375, 0.4476, 0.8582], ["O", "2i", 0.2383, 0.9346, 0.356], ["O", "2i", 0.2625, 0.5519, 0.6414], ["O", "2i", 0.275, 0.0464, 0.137], ["O", "2i", 0.3675, 0.1541, 0.7632], ["O", "2i", 0.3691, 0.6546, 0.2631], ["O", "2i", 0.3919, 0.8456, 0.9838], ["O", "2i", 0.3981, 0.3623, 0.4954], ["O", "2i", 0.4131, 0.8728, 0.6079], ["O", "2i", 0.4131, 0.3733, 0.1085]], "relaxed_in": "r²SCAN", "starting_structure": "an ordered model of a disordered alloy, made by putting other elements into a structure from the Materials Project or the Crystallography Open Database and relaxing it with the learned potential PET-OMat"}, "values": {"electron_mass_mₑ": "over 50", "electron_masses_by_direction_mₑ": {"at 8° from c": "over 50", "at 7° from the normal to the bc plane": "over 50", "at 14° from b": "over 50"}, "electron_density_of_states_mass_mₑ": 23, "effective_density_of_conduction_states_at_300_K_per_cm3": 2.7e+21, "distance_to_the_next_conduction_band_eV": 0.02, "hole_mass_mₑ": 3.1, "hole_masses_by_direction_mₑ": {"at 45° from the normal to the bc plane": 1.9, "at 41° from the normal to the ab plane": 2.5, "at 45° from the normal to the ac plane": 31}, "hole_density_of_states_mass_mₑ": 5.8, "effective_density_of_valence_states_at_300_K_per_cm3": 3.5e+20, "distance_to_the_next_valence_band_eV": 0.03}, "ground_state": {"method": "r²SCAN", "program": "dft", "energy_above_hull_meV_per_atom": 33, "magnetic_order": "none"}, "notes_on_the_results": {"notes": ["Electrons: 86 mₑ at 8° from c, 430 at 7° from the normal to the bc plane and 550 at 14° from b, with a harmonic mean of 190. Their density-of-states mass, with all bands and valleys, is 22.9 mₑ. At the edge's own wavevector, the next band lies 0.06 eV higher. Among the states within 0.1 eV of the edge, that vertical distance falls to about 0.02 eV.", "The conduction band may be cerium's 4f, which r²SCAN misplaces."], "on_the_method": {"known_error": "We have no test on bands as narrow as its electrons' and holes', whose masses depend strongly on the functional, and whose real carriers often hop as small polarons."}}, "run_times": {"this_property": ["r²SCAN single point with band energies, 6 runs (48 atoms, 3×3×3 k-mesh): from 34 s (bands at 1 k-point) to 9.3 min (bands at 320 k-points) on 16 vCPUs, summing to 24 min.", "BoltzTraP2, band interpolation and Boltzmann transport (48 atoms, 20 bands, 581 irreducible k-points): 9 s on 4 vCPUs (Intel Xeon).", "Together these used 6.5 vCPU-hours."]}}